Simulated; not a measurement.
{"formula": "Y8Ge3Te3Se", "space_group": "R-3m", "property": "relaxed structure and formation energy", "method": {"name": "r²SCAN+rVV10", "program": "dft"}, "notes": ["A learned potential took the relaxation's first steps, and DFT finished it. No distortion of lower symmetry was looked for, except any that an order of spins or orbitals brings, so the crystal may be unstable against one.", "The values with spin–orbit coupling rest on a further run, with no atom moved. All the others leave it out.", "The hull is built from a list of measured and predicted phases of these elements, in the same method. Most of those were relaxed by a learned potential and then loosely by DFT, which in a few left the potential's cell as it was.", "In our tests the cohesive energies of 22 transition metals missed by 0.4 eV per atom on average, and a compound carries its elements' errors in proportion.", "The states at the Fermi level are averaged over about 0.1 eV.", "A label such as Y1 counts that element's sites, in the structure's order.", "The formation energy is relative to hcp Y (ferromagnetic in r²SCAN+rVV10, unlike the real metal; the moments lower that metal by about 40 meV per Y atom), diamond Ge, trigonal Te and trigonal Se.", "Our list of phases has no other structure of this formula, so none was compared."], "structure": {"cell": {"a": 8.376, "c": 20.775}, "sites": [["Y", "6c", 0, 0, 0.2399], ["Y", "18h", 0.1604, 0.8396, 0.091], ["Ge", "9d", 0.5, 0, 0.5], ["Te", "9e", 0.5, 0, 0], ["Se", "3b", 0, 0, 0.5]], "relaxed_in": "r²SCAN+rVV10", "before_relaxation": {"source": "a calculated one from the Alexandria database", "space_group": "R-3m", "cell": {"a": 8.414, "c": 20.895}, "sites": [["Y", "6c", 0, 0, 0.2403], ["Y", "18h", 0.1604, 0.8396, 0.0909], ["Ge", "9d", 0.5, 0, 0.5], ["Te", "9e", 0.5, 0, 0], ["Se", "3b", 0, 0, 0.5]]}}, "values": {"formation_energy_eV_per_atom": -1.388, "energy_above_hull_meV_per_atom": 65, "cohesive_energy_eV_per_atom": 5.2, "band_gap_eV": 0.0, "states_at_fermi_level_per_eV_per_atom": 0.36, "unenhanced_sommerfeld_coefficient_mJ_per_K2_per_mol_of_atoms": 0.86, "density_g_per_cm3": 5.49, "volume_Å3_per_atom": 28.05, "magnetic_order": "none", "formation_energy_with_spin_orbit_eV_per_atom": -1.384, "band_gap_with_spin_orbit_eV": 0.0, "states_at_fermi_level_with_spin_orbit_per_eV_per_atom": 0.37, "dimensions_of_bonding": 3, "is_polar": false, "nearest_neighbours_Å": {"Y–Ge": 2.85, "Y–Se": 2.96, "Y–Te": 3.1}, "neighbours": {"Y1": "3 Ge at 2.86 Å and 3 Te at 3.10 Å", "Y2": "2 Ge at 2.85 Å, 1 Se at 2.96 Å and 2 Te at 3.11 Å", "Ge": "6 Y (4 at 2.85 and 2 at 2.86 Å) [octahedron, angles 85 to 95°]", "Te": "6 Y (2 at 3.10 and 4 at 3.11 Å) [TeY₆ octahedron, angles 85 to 95°]", "Se": "6 Y at 2.96 Å [SeY₆ octahedron, angles 86 to 94°]"}, "shortest_distances_of_other_pairs_Å": {"Y–Y": 3.87}, "lowest_mixture_of_other_formulas": [{"formula": "Y3GeTe2", "space_group": "C2/m", "share_of_atoms": 0.6, "formation_energy_eV_per_atom": -1.526, "structure_is_by_analogy": true}, {"formula": "Y3GeSe2", "space_group": "Immm", "share_of_atoms": 0.2, "formation_energy_eV_per_atom": -1.843, "structure_is_from": "OQMD"}, {"formula": "Y5Ge3", "space_group": "P6_3/mcm", "share_of_atoms": 0.178, "formation_energy_eV_per_atom": -0.948, "structure_is_from": "the Materials Project"}, {"formula": "Y", "share_of_atoms": 0.022}], "energy_above_that_mixture_meV_per_atom": 65}, "notes_on_the_results": {"notes": ["Through its 3 Te, Y1 shares edges with 3 Y, and corners with 9 Y (Y–Te–Y 85 to 180°). Through its 2 Te and 1 Se, Y2 shares edges with 3 Y, and corners with 9 Y (Y–Se/Te–Y 85 to 180°). That count leaves out Ge.", "No lower state came from starting with parallel spins. The first, coarse run had moments, which died in the relaxation."], "on_the_method": {"known_error": "On compounds with a large volume per atom in our tests, it missed measured formation enthalpies by 0.06 eV per atom and volumes by 1.7% on average. Its competing phases and elements may have used any of our builds. Put on one zero, their energies agreed within 0.13 meV per atom in nine of ten, but about one magnetic run in fifty ended in another state."}}, "run_times": {"relaxation_and_ground_state": ["The learned potential PET-MAD, first guess at the structure, which DFT may not use (15 atoms): 8 s on 4 vCPUs (AMD EPYC).", "r²SCAN+rVV10 single point, 2 runs (15 atoms): 14 s (108 k-points, light settings) and 34 s (3×3×3 k-mesh, spin-polarised) on 4 vCPUs (Intel Xeon).", "r²SCAN+rVV10 single point, 3 runs (15 atoms): from 10 s (108 k-points, spin-polarised, light settings) to 21 s (6×6×6 k-mesh) on 16 vCPUs (Intel Xeon), summing to 43 s.", "r²SCAN+rVV10 relaxation (15 atoms, 98 k-points, spin-polarised, 4 steps): 48 s on 16 vCPUs (Intel Xeon).", "r²SCAN+rVV10 single point with band energies (15 atoms, 5×5×5 k-mesh, bands at 65 k-points): 14 s on 16 vCPUs (Intel Xeon).", "r²SCAN+rVV10 single point with density of states (15 atoms, 4×4×4 k-mesh, 8×8×8 k-mesh for the density of states): 27 s on 16 vCPUs (Intel Xeon).", "r²SCAN+rVV10+SOC single point with density of states (15 atoms, 4×4×4 k-mesh, 8×8×8 k-mesh for the density of states): 52 s on 16 vCPUs (Intel Xeon).", "Together these used 53 vCPU-minutes."]}}